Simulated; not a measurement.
{"formula": "Ca8PdPt5", "space_group": "I-4", "property": "electric field gradients and quadrupole couplings", "method": {"name": "r²SCAN", "program": "our DFT code", "known_error": "These runs use's own PAW data, which differ from the ground state's."}, "notes": ["The gradients are for atoms at rest. Vzz is the tensor's principal value of largest size. A coupling is the size of eQVzz/h, for the isotope's tabulated quadrupole moment Q (Stone, IAEA, INDC(NDS)-0833, 2021). A site's number counts its element's sites in the structure's order.", "Spin–orbit coupling is left out, which can move the gradients at and beside Pt. In our tests it moved some heavy elements' by next to nothing, and Bi's in Bi₂Se₃ by over half."], "caution": "Some of these results are doubtful; see the notes after them.", "values": {"sites": {"Ca1": {"Vzz_1e21_V_per_m2": -1.26, "asymmetry": 0.27, "isotope": "43Ca", "quadrupole_coupling_size_MHz": 1.24, "highest_NQR_line_MHz": 0.264}, "Ca2": {"Vzz_1e21_V_per_m2": -1.11, "asymmetry": 0.36, "isotope": "43Ca", "quadrupole_coupling_size_MHz": 1.1, "highest_NQR_line_MHz": 0.232}, "Pd": {"Vzz_1e21_V_per_m2": -3.36, "asymmetry": 0.0, "isotope": "105Pd", "quadrupole_coupling_size_MHz": 53.6, "highest_NQR_line_MHz": 16.1}, "Pt1": {"Vzz_1e21_V_per_m2": -5.21, "asymmetry": 0.0, "Vzz_axis": "along c"}, "Pt2": {"Vzz_1e21_V_per_m2": -6.61, "asymmetry": 0.06, "Vzz_axis": "at right angles to c"}}}, "structure": {"cell": {"a": 8.725, "c": 8.755}, "sites": [["Ca", "8g", 0.0691, 0.3214, 0.9466], ["Ca", "8g", 0.0715, 0.1817, 0.3107], ["Pd", "2a", 0, 0, 0], ["Pt", "2c", 0, 0.5, 0.25], ["Pt", "8g", 0.1275, 0.2501, 0.629]], "relaxed_in": "r²SCAN", "starting_structure": "a calculated one from the Alexandria database"}, "ground_state": {"method": "r²SCAN", "program": "our DFT code", "energy_above_hull_meV_per_atom": 66, "magnetic_order": "none"}, "notes_on_the_results": {"notes": ["By Löwdin's projections in our DFT code, Pt1's d orbitals hold 9.28 electrons, and dxy + dx²−y² − (dxz + dyz)/2 − dz² is −0.01, with z along the axis of Vzz; Pt2's d orbitals hold 9.28 electrons, and dxy + dx²−y² − (dxz + dyz)/2 − dz² is −0.02, with z along the axis of Vzz. These counts move charge from anions to cations, so they compare only between sites with like neighbours, and to about 0.03 electron. A positive imbalance makes Vzz more positive, but uneven p orbitals, which aren't counted, often outweigh it.", "The gradient at Pd, Pt1 and Pt2 is what is left of large parts that cancel. In our repeats of gradients over 0.3 × 10²¹ V/m² that passed our other checks, our DFT code's and VASP's sizes differed by over a quarter at 3 of 36 sites of Pd.", "At Ca1, Ca2 and Pd, a coarser mesh of k-points may change the gradient by up to a quarter, or by 0.04 × 10²¹ V/m² where it is small.", "We haven't compared a gradient at Pt1 and Pt2 with measurement, so the known error doesn't cover it."]}, "run_times": {"this_property": ["Our DFT code, r²SCAN single point with electric field gradients (14 atoms, 576 k-points): 2.9 min on 4 vCPUs (Intel Xeon).", "Our DFT code, r²SCAN single point with electric field gradients on a coarser k-mesh as a check (14 atoms, 256 k-points): 47 s on 4 vCPUs (Intel Xeon).", "Our DFT code, r²SCAN single point (14 atoms, 256 k-points): 45 s on 16 vCPUs (Intel Xeon).", "Together these used 27 vCPU-minutes."]}}